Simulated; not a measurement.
{"formula": "Ba4ZrO6", "space_group": "R-3c", "property": "surface energy and band edges", "of": {"face": "(1 1 -2 0)", "termination": "2 Ba, with 2 O at 0.16 Å beneath it as cut"}, "method": {"name": "r²SCAN on a slab, with HSE06 for the band edges that are marked so", "program": "dft", "known_error": "In our tests on ten faces, ionisation energies were on average 0.4 eV off in HSE06 and 0.8 in r²SCAN, and up to 1.1 and 1.7 too low (MgO), and seven faces' affinities 0.3 and 0.4 eV off on average, and up to 0.9 and 1.2; the surface energy is untested."}, "notes": ["The cut breaks 20.6 Ba–O (2.81 to 2.97 Å) bonds per nm², for the two new faces together.", "The slab is bare and stoichiometric. A learned potential (PET-OMat) chose its cut and starting positions, from which r²SCAN relaxed it, with its middle held. A reconstruction may have been missed.", "The remaining notes are on the crystal's structure and ground state.", "The gap in r²SCAN is typically 20 to 30% too narrow, by our tests."], "structure": {"cell": {"a": 10.412, "c": 12.926}, "sites": [["Ba", "6a", 0, 0, 0.25], ["Ba", "18e", 0.3611, 0, 0.25], ["Zr", "6b", 0, 0, 0], ["O", "36f", 0.0234, 0.1772, 0.4036]], "relaxed_in": "r²SCAN", "starting_structure": "a calculated one from the Materials Project", "slab": {"atoms": 66, "thickness_A": 15.6, "surface_cell": {"a": 7.4, "b": 10.51, "gamma": 89.3}}}, "values": {"surface_energy_J_per_m2": 0.66, "ionisation_energy_eV": 3.61, "electron_affinity_eV": 0.02, "ionisation_energy_hse06_eV": 4.23, "electron_affinity_hse06_eV": -0.35, "tensile_surface_stress_averaged_over_directions_N_per_m": 0.5, "outer_atoms_move_out_from_slab_middle_A": {"Ba": -0.21}}, "ground_state": {"method": "r²SCAN", "program": "dft", "energy_above_hull_meV_per_atom": 53, "magnetic_order": "none"}, "notes_on_the_results": {"notes": ["The slab's lowest empty level lies 0.6 eV below the crystal's conduction band. It isn't counted as a state of the face, since it is bound by under 0.7 eV, if at all, and so probably spreads into the vacuum."]}, "run_times": {"this_property": ["The learned potential PET-OMat, first guess at the structure, which DFT may not use (22 atoms): 9 s on 4 vCPUs (AMD EPYC).", "The learned potential PET-OMat, screening and relaxations of candidate slabs, 3 runs (at most 128 atoms): from 2.0 min (1 face) to 4.8 min (12 faces) on 16 vCPUs, summing to 8.8 min.", "r²SCAN relaxation in a fixed cell (44 atoms, 6 k-points, cell with vacuum, 5 steps): 17 s on 16 vCPUs (AMD EPYC).", "r²SCAN single point, 3 runs: from 15 s (22 atoms, 36 k-points) to 74 s (44 atoms, 6 k-points, cell with vacuum) on 4 vCPUs, summing to 1.8 min.", "r²SCAN relaxation in a fixed cell, 12 runs (cell with vacuum): from 26 s (66 atoms, 6 k-points, 6 steps) to 86 s (66 atoms, 9 k-points, 8 steps) on 16 vCPUs (AMD EPYC), summing to 9.2 min.", "r²SCAN single point, 20 runs: from 10 s (44 atoms, 16 k-points) to 43 s (66 atoms, 9 k-points, cell with vacuum) on 16 vCPUs (AMD EPYC), summing to 7.9 min.", "r²SCAN single point, 4 runs: from 19 s (22 atoms, 30 k-points) to 40 s (44 atoms, 4 k-points, cell with vacuum) on 4 vCPUs (AMD EPYC), summing to 2.1 min.", "r²SCAN single point with band energies, 6 runs (66 atoms, cell with vacuum): from 43 s (6 k-points, bands at 17 k-points) to 98 s (9 k-points, bands at 20 k-points) on 16 vCPUs, summing to 7.1 min.", "r²SCAN single point with band energies (22 atoms, 3×3×3 k-mesh, bands at 1 k-point): 12 s on 4 vCPUs (AMD EPYC).", "HSE06 single point with band energies (22 atoms, 3×3×3 k-mesh, bands at 2 k-points): 25 s on 16 vCPUs (AMD EPYC).", "HSE06 single point, 6 runs (44 atoms, 4 k-points, cell with vacuum): 52 to 91 s each on 16 vCPUs (AMD EPYC), summing to 6.4 min.", "Together these used 11 vCPU-hours.", "These runs were for 7 cuts of its faces together."]}}